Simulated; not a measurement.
{"what": "Modifying a surface, as before an etch: O replaced by S, on bare amorphous Al₂O₃", "coverage": "6 exchanges in the cell, which is 5.4 per nm²", "series": "The coverage changes, through 1, 3, 6, 8, 11 and 16 in the cell.", "method": "Plane-wave PAW DFT in our DFT code, with a smooth cutoff centred on 570 eV, a Γ-centred 2×2 mesh, a dipole correction, and Gaussian smearing of 0.02 eV, extrapolated to zero. Slabs and gases were relaxed in r²SCAN+rVV10. RPBE, rev-vdW-DF2 and HSE06 are single points on the r²SCAN+rVV10 structures and lattice, and of those only rev-vdW-DF2 has dispersion. The cell keeps the untreated lattice, so a modified layer can be strained. Energies have no zero-point, thermal or spin–orbit terms, and none is a barrier. Each slab's energy had a search for lower electronic states, spin-polarised ones included (a lighter one in HSE06). Each gas is the lowest of a few shapes, in each functional's own lowest spin, which needn't be the measured ground state.", "starting_surface": "Al₃₆H₆O₅₇, over 110.9 Å². The slab was cut from a glass that the learned potential PET-MAD-S 1.6 quenched from the melt, and that r²SCAN+rVV10 relaxed to zero stress. Its lower part is held, and carries three split water molecules. That potential placed the water, and annealed the slab, and r²SCAN+rVV10 then chose among several forms. This is one patch of 1.1 nm² of one glass, whose sites differ from each other and from other patches'.", "search": "Basin hopping with short anneals, on the learned potentials PET-MAD-XS and PET-MAD-S (1.6), which have no spin, tried 7,365 structures, with the added atoms on the surface, in its bonds and beneath it. From the lowest, 200 more were tried on another learned potential. The lowest structures at a neighbouring coverage (after a further search) were also tried here, first on a learned potential. The surface's own atoms could move, but none was added or lost beyond the exchange, which fixes only the net composition. A structure didn't count if a molecule had come off, if two like added atoms had bonded, if one lay among the held atoms, or if it stood over 6 Å above the starting top. DFT calculated 17 of them and relaxed 9, with PET-MAD-S choosing the optimiser's steps. The lowest in this cell needn't be the real surface's form, nor one that it can reach.", "known_errors": "This surface's values haven't been checked against measurements. On elemental metals, r²SCAN+rVV10 overbound 14 measured adatoms by a mean 12% of their bonds (0.41 eV), and RPBE erred by 5%. Against nine measured enthalpies of reactions among main-group gases, the bare electronic energies were off by a mean 2% (0.16 eV) in r²SCAN+rVV10, 8% in RPBE, 5% in rev-vdW-DF2 and 2% in HSE06. Against four of tungsten's fluorides, which also lack spin–orbit coupling, r²SCAN+rVV10 overbound by a mean 7% (0.9 eV). Removal energies haven't been checked against measurements, and aren't etch rates. They can jump by several eV between coverages, with how well the hole heals. Of about 1,600 whose remaining atoms another calculation also reached, a fifth were over 10% lower with the rest in its lowest known form. RPBE's removal energies can be far below the others'. In one test each on Si, TiN and HfO₂, relaxing the slabs in RPBE at its own volume raised them by 1, 5 and 19% (up to 0.65 eV), which closed under a fifth of that difference. A second search, twice as hard and from another seed, ended over 0.05 eV a cell above or below the first in 3 of 78 plain overlayers, and in 33 of 76 rebuilt layers. Those 33 differed by a median 3% of the mean reaction energy (0.04 eV), and four by over 10%. On the same structures and one k-point, VASP differed from our DFT code by a mean 0.7% in both 173 reaction energies (0.01 eV) and 100 removal energies (0.03 eV). Lower structures can still have been missed. A rebuilt layer's shift of levels depends on the structure that its search ended in, which all the methods share. In 76 such layers a second search moved it by a mean 22% (0.24 eV) in r²SCAN+rVV10, and by up to 2 eV, with a change of sign. It moved 78 plain overlayers' shifts by a mean 4%, and seven of those by 0.05 to 0.5 eV.", "lowest_structure_in_r²SCAN+rVV10": "Back bonds broken in the cell, besides those of the atoms that were exchanged: 3. Added atoms that lie beneath a neighbour: 2. Atoms other than H, N, O, S and halogens that lie over 1.2 Å from the starting places that they best match: 3 Al (up to 1.8 Å). New bonds among the surface's own atoms: 8 Al–O.", "reaction_energies_eV (negative is downhill)": [{"reaction": "O(surface) + H₂S(g) → S(surface) + H₂O(g)", "mean_from_the_starting_surface": {"r²SCAN+rVV10": 0.58, "RPBE": 0.5, "rev-vdW-DF2": 0.53, "HSE06": 0.52}, "methods_on_its_sign": "they agree", "mean_from_3_to_6_in_the_cell": {"r²SCAN+rVV10": 0.83, "RPBE": 0.88, "rev-vdW-DF2": 0.8, "HSE06": 0.8}}, {"reaction": "O(surface) + 1/2 S₂(g) → S(surface) + 1/2 O₂(g)", "mean_from_the_starting_surface": {"r²SCAN+rVV10": 2.24, "RPBE": 2.1, "rev-vdW-DF2": 2.18, "HSE06": 2.19}, "methods_on_its_sign": "they agree"}], "the_modified_layer": {"about": "All in r²SCAN+rVV10, as means over each group. For the surface's own atoms, two numbers are the values before and after the modification. Bonds are judged by distance. A back bond joins two of the starting surface's atoms, other than H and terminal groups, and counts as broken once it's 25% longer or another atom has gone into it. ICOHP (more negative for a stronger covalent bond, and not a bond energy) and the bond order ICOBI come from our DFT code's own, still provisional projection, and compare only between bonds of the same elements. Bader's charges are left out where their basins are in doubt. Löwdin's depend on the projection, and show only trends.", "added_atoms": [{"atoms": "3 S, bonded to 2 Al", "height_over_those_Å": 1.25, "Bader_charge_e": -1.54, "Löwdin_charge_e": -0.41, "S–Al": {"length_Å": 2.187, "range_Å": [2.15, 2.22], "ICOHP_eV": -6.69, "ICOBI": 0.93}}, {"atoms": "2 S, bonded to 3 Al, with at least one of those over 0.6 Å above it", "height_over_those_Å": 0.3, "Bader_charge_e": -1.57, "Löwdin_charge_e": -0.4, "S–Al": {"length_Å": 2.376, "range_Å": [2.23, 2.6], "ICOHP_eV": -4.81, "ICOBI": 0.63}}, {"atoms": "1 S, bonded to 3 Al", "height_over_those_Å": 0.64, "Bader_charge_e": -1.58, "Löwdin_charge_e": -0.37, "S–Al": {"length_Å": 2.387, "range_Å": [2.25, 2.65], "ICOHP_eV": -4.84, "ICOBI": 0.64}}], "lowest_and_highest_added_atom_over_the_starting_top_Å": [-2.89, 1.75], "mean_distance_to_the_nearest_like_added_atom_Å": {"S": 3.66}, "the_surface's_atoms": [{"atoms": "6 Al, bonded to 1 S of the added atoms", "rise_Å": 0.13, "Bader_charge_e": [2.58, 2.54], "change_of_Löwdin_charge_e": -0.18, "back_bonds_an_atom": {"before": 4.0, "kept": 2.8, "broken": 0.2, "lost_in_the_exchange": 1.0, "new": {"O": 0.7}}, "kept_back_bonds": {"to": "O", "length_Å": [1.807, 1.831], "ICOHP_eV": [-5.77, -5.39], "ICOBI": [0.538, 0.497]}}, {"atoms": "3 Al, bonded to 2 S of the added atoms", "rise_Å": 0.23, "Bader_charge_e": [2.57, 2.48], "change_of_Löwdin_charge_e": -0.36, "back_bonds_an_atom": {"before": 4.0, "kept": 2.3, "lost_in_the_exchange": 1.7}, "kept_back_bonds": {"to": "O", "length_Å": [1.773, 1.84], "ICOHP_eV": [-5.93, -4.98], "ICOBI": [0.552, 0.476]}}, {"atoms": "1 Al, bonded to 3 S of the added atoms", "rise_Å": 1.48, "Bader_charge_e": [2.6, 2.42], "change_of_Löwdin_charge_e": -0.53, "back_bonds_an_atom": {"before": 5.0, "kept": 1.0, "broken": 1.0, "lost_in_the_exchange": 3.0}, "kept_back_bonds": {"to": "O", "length_Å": [1.967, 1.806], "ICOHP_eV": [-4.24, -4.66], "ICOBI": [0.408, 0.443]}}], "broken_back_bonds_in_the_cell": 3}, "levels_eV": {"about": "The edges are the highest filled and lowest empty levels on the mesh, from the vacuum over the top face. The whole slab's are often states of its untreated back, so the upper half's take only levels with a third or more of their weight above about the starting slab's middle, and can jump by 1 eV or more as a level crosses that share. They are a thin slab's, which may be surface states, and aren't the bulk's ionisation energy or electron affinity.", "edges": {"r²SCAN+rVV10": {"before": {"whole_slab": [-7.21, -2.87], "upper_half": [-7.21, -2.87]}, "after": {"whole_slab": [-6.93, -3.94], "upper_half": [-6.93, -3.94]}}, "HSE06": {"before": {"whole_slab": [-8.04, -2.64], "upper_half": [-8.04, -2.64]}, "after": {"whole_slab": [-7.41, -3.73], "upper_half": [-7.41, -3.73]}}}, "rise_of_the_vacuum_level_over_the_held_atoms'_potential": {"r²SCAN+rVV10": 1.23, "RPBE": 1.2, "rev-vdW-DF2": 1.11, "HSE06": 1.22}}, "other_structures": {"others_that_r²SCAN+rVV10_relaxed_to_within_0.01_to_0.2_eV_a_cell": 2, "some_with_other_sites_or_bonds (which needn't be the next lowest)": [{"r²SCAN+rVV10_energy_above_this_one_eV_a_cell": 0.34, "added_atoms": "3 S bonded to 3 Al; 2 S bonded to 2 Al; 1 S bonded to 3 Al, with at least one of those over 0.6 Å above it. Broken bonds of the surface's own: 4. New ones: 8."}, {"r²SCAN+rVV10_energy_above_this_one_eV_a_cell": 1.3, "added_atoms": "4 S bonded to 2 Al; 2 S bonded to 3 Al. Broken bonds of the surface's own: 0. New ones: 1."}]}, "structure": {"about": "Relaxed in r²SCAN+rVV10, in Cartesian Å, and without its 39 deepest atoms.", "cell": [[10.363, 0.0, 0.0], [-0.074, 10.699, 0.0], [0.0, 0.0, 30.0]], "added": ["S 5.04 5.91 13.84", "S 8.29 3.75 12.88", "S 7.80 7.32 11.93", "S 3.04 10.05 11.77", "S 5.63 1.78 11.21", "S 2.33 2.10 9.20"], "others": ["Al 6.82 5.36 12.63", "Al 4.26 5.60 11.86", "O 2.93 6.73 11.18", "O 5.86 4.99 11.15", "O 3.28 4.27 11.12", "Al 8.20 2.46 11.10", "Al 2.16 8.31 10.80", "Al 9.60 6.78 10.74", "O 0.39 8.11 10.72", "O 8.74 0.78 10.72", "O 0.38 5.37 10.58", "O 9.95 2.84 10.52", "Al 4.73 10.51 10.48", "O 6.16 9.47 10.46", "Al 2.11 5.36 10.37", "Al 4.13 3.06 10.13", "Al 7.62 10.35 9.96", "Al 0.06 1.30 9.79", "Al 6.74 7.95 9.65", "Al 9.63 4.29 9.64", "O 8.50 5.76 9.50", "O 0.72 10.42 9.49", "Al 6.52 4.83 9.49", "O 8.42 8.84 9.47", "O 7.74 3.31 9.37", "O 5.92 6.45 9.02", "Al 10.15 8.96 9.01", "O 2.39 8.56 8.98", "O 4.95 4.04 8.85", "O 4.29 10.49 8.70", "Al 2.43 10.45 8.69", "O 2.53 5.67 8.65", "O 7.07 0.51 8.51", "O 0.07 7.21 8.39", "O 9.67 1.44 8.16", "Al 8.00 1.95 8.09", "Al 1.83 7.19 8.04", "O 6.20 8.51 7.96", "O 10.06 4.53 7.90", "Al 9.03 6.06 7.74", "Al 5.77 10.18 7.69", "Al 4.01 4.95 7.60", "O 9.97 9.60 7.25", "Al 5.88 6.84 7.18", "O 7.27 5.50 7.12", "O 1.94 10.63 6.96", "Al 0.95 4.02 6.78", "Al 0.23 0.58 6.74", "O 4.10 6.63 6.67", "O 2.73 4.05 6.62", "O 7.60 2.53 6.50", "O 9.01 7.10 6.36", "O 1.59 7.61 6.33", "O 0.80 2.33 6.24"]}, "run_times": ["r²SCAN+rVV10 relaxation of the starting surface in our DFT code, with other functionals' single points (99 atoms): 1,185 s on 16 vCPUs (Intel Xeon).", "r²SCAN+rVV10 relaxations of a gas in our DFT code, with other functionals' single points, 4 runs (2 to 3 atoms): 143 to 800 s each on 8 vCPUs (AMD EPYC).", "relaxations with the treatment undone, on the learned potential PET-MAD-S (1.6): 106 s on 16 vCPUs (Intel Xeon Platinum 8488C).", "HSE06 single points in our DFT code, from r²SCAN+rVV10's states (99 atoms): 407 s on 32 vCPUs (Intel Xeon).", "basin hopping on the learned potentials PET-MAD-XS and PET-MAD-S (1.6), 3 runs (99 atoms): 1,473 to 1,729 s each on 16 vCPUs (AMD EPYC, Intel Xeon).", "random changes to structures, with no calculation: 6 s on 4 vCPUs (Intel Xeon).", "relaxations with a learned potential, and not DFT, 2 runs (99 atoms): 2 to 16 s each on one shared H100.", "r²SCAN+rVV10 relaxations of a coverage's candidates in our DFT code, with other functionals' single points (99 atoms): 894 s on 16 vCPUs (AMD EPYC).", "HSE06 single points in our DFT code, from r²SCAN+rVV10's states (99 atoms): 31 s on one H100."]}